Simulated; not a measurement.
{"formula": "Ba2CdUO6", "space_group": "Fm-3m", "property": "lattice thermal conductivity", "of": {"temperature_K": 300}, "method": {"name": "harmonic phonons by finite displacements in r²SCAN", "program": "Our DFT code for the forces and phonopy 4.13 for the interpolation, with our own scripts for the force constants and sums", "known_error": "In our tests of r²SCAN, 11 of 136 crystals with a measured structure had an imaginary mode, and in 7 crystals whose lowest mode was at 20i to 73i cm⁻¹, VASP's lay within 9 cm⁻¹ of it."}, "notes": ["The vibrations are calculated without spin–orbit coupling, which can shift them with such heavy atoms.", "The remaining notes are on the crystal's structure and ground state.", "A real form can lie above another if it is made at high pressure or temperature. DFT can also misrank two forms, as r²SCAN puts rutile above anatase, and hcp Co above bcc.", "Where empty 5f levels set the gap, that in r²SCAN can be far narrower than a hybrid functional's, and we haven't tested it against measurement.", "With spin–orbit coupling a gap in r²SCAN is usually too narrow, so it needn't be nearer the real one than the gap without."], "caution": "Some of these results are doubtful; see the notes after them.", "structure": {"cell": {"a": 8.651}, "sites": [["Ba", "8c", 0.25, 0.25, 0.25], ["Cd", "4a", 0, 0, 0], ["U", "4b", 0.5, 0.5, 0.5], ["O", "24e", 0.2606, 0, 0]], "relaxed_in": "r²SCAN", "starting_structure": "a calculated one from the Materials Project"}, "values": {"conductivity_W_per_m_K": null}, "ground_state": {"method": "r²SCAN", "program": "our DFT code", "energy_above_hull_meV_per_atom": 20, "magnetic_order": "none"}, "notes_on_the_results": {"notes": ["No conductivity was calculated, since the Boltzmann equation needs every phonon to be real.", "There are imaginary modes at 3 of the 3 wavevectors that were calculated. The lowest calculated mode is 134i cm⁻¹ at Γ. It has 100% of its kinetic energy on O. O moves furthest. So the crystal would distort at 0 K, unless zero-point motion prevents it. Heat can make such a structure stable, which harmonic phonons can't show.", "The remaining notes are on the crystal's structure and ground state.", "The crystal lies 20 meV per atom above another structure of this formula, one from OQMD in space group C2/m."]}, "run_times": {"this_property": ["Our DFT code, r²SCAN single point (10 atoms, 6×6×6 k-mesh): 14 s on 4 vCPUs (AMD EPYC).", "Our DFT code, r²SCAN single point, 12 runs: from 10 s (10 atoms, 6×6×6 k-mesh) to 22 s (20 atoms, 108 k-points) on 16 vCPUs (AMD EPYC), summing to 3.4 min.", "Our DFT code, r²SCAN DFPT permittivity and Born charges with their ground state (10 atoms, 5×5×5 k-mesh, 6×6×6 k-mesh for the field's response in a reduced basis, 10×10×10 k-mesh for the sum of the electric susceptibility): 2.8 min on 4 vCPUs (AMD EPYC).", "phonopy, phonon spectrum and thermal properties from given force constants (10 atoms): 3 s on 4 vCPUs (AMD EPYC).", "phonopy, phonon density of states from given force constants (10 atoms): 3 s on 4 vCPUs (AMD EPYC).", "Together these used 67 vCPU-minutes."]}}